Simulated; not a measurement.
{"formula": "SrSeO4", "space_group": "Cmce", "property": "band gap under pressure", "method": {"name": "r²SCAN, from cells of slightly less and more volume with the shape and atoms relaxed, at 0 K", "program": "dft", "known_error": "In our tests of r²SCAN on nine mostly stiff crystals without moments, the gap's dE/d ln V was on average 1.0 eV from the measured one and its dE/dP 7 meV per GPa, though a soft crystal's error per GPa can be many times that."}, "notes": ["The remaining notes are on the crystal's structure and ground state.", "The gap in r²SCAN is typically 20 to 30% too narrow, by our tests."], "structure": {"cell": {"a": 7.519, "b": 14.977, "c": 6.644}, "sites": [["Sr", "8f", 0, 0.1268, 0.1165], ["Se", "8f", 0, 0.1221, 0.6157], ["O", "8f", 0, 0.039, 0.7771], ["O", "8f", 0, 0.2131, 0.7551], ["O", "16g", 0.1729, 0.1203, 0.464]], "relaxed_in": "r²SCAN", "starting_structure": "a guess, made by putting other elements into another crystal's structure, and relaxing or resizing it with learned potentials"}, "values": {"gap_slope_with_pressure_meV_per_GPa": 45.1, "gap_slope_with_log_volume_eV": -2.63, "least_direct_gap_slope_with_log_volume_eV": -2.99, "hydrostatic_bulk_modulus_GPa": 58.3}, "ground_state": {"method": "r²SCAN", "program": "dft", "energy_above_hull_meV_per_atom": 21, "band_gap_eV": 4.61, "magnetic_order": "none"}, "notes_on_the_results": {"notes": ["With 2% less and more volume (steps of 0.02 in ln V), and the shape and atoms relaxed, the pressure changes by +1.24 and −1.09 GPa, which is a bulk modulus of 58.3 GPa. Each 1% of volume changes a by 0.36%, b by 0.42% and c by 0.22%.", "The r²SCAN gap changes by +54 meV when squeezed and by −51 meV when stretched, so dE/d ln V is −2.63 eV and dE/dP is 45.1 meV per GPa.", "The least direct gap changes by +61 meV when squeezed and by −59 meV when stretched, so its dE/d ln V is −2.99 eV and its dE/dP is 51.3 meV per GPa.", "The remaining notes are on the crystal's structure and ground state.", "The crystal lies 21 meV per atom above another structure of this formula, a measured one (COD 9014342) in space group P2_1/c."]}, "run_times": {"this_property": ["r²SCAN relaxation in a fixed cell, 6 runs (24 atoms, 120 k-points): from 6 s (1 step) to 48 s (5 steps) on 16 vCPUs, summing to 2.0 min.", "r²SCAN single point with band energies, 3 runs (24 atoms, 36 k-points, bands at 31 k-points): 5 to 26 s each on 16 vCPUs, summing to 46 s.", "Together these used 44 vCPU-minutes."]}}